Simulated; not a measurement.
{"formula": "Ca12Ni6In", "space_group": "Im-3", "property": "electric field gradients and quadrupole couplings", "method": {"name": "r²SCAN", "program": "our DFT code", "known_error": "In our tests on 74 crystals, none a known magnet or with a U, 83 quadrupole couplings lay typically 10% from the measured ones, but small ones can be far off, and in four salts with nearly degenerate d orbitals Fe's Mössbauer splittings were mostly 1.6 to 3 times too large."}, "notes": ["The gradients are for atoms at rest. Vzz is the tensor's principal value of largest size. A coupling is the size of eQVzz/h, for the isotope's tabulated quadrupole moment Q (Stone, IAEA, INDC(NDS)-0833, 2021).", "Spin–orbit coupling is left out, which can move the gradients at and beside In. In our tests it moved some heavy elements' by next to nothing, and Bi's in Bi₂Se₃ by over half.", "The gradient at Ni is less sure than the known error says. In our repeats of gradients over 0.3 × 10²¹ V/m² that passed our other checks, our DFT code's and VASP's sizes differed by over a quarter at 17 of 48 sites of Ni and 12 of 44 of Ir, against 4% of all others.", "The gradients are those of the magnetic state, whose order, uneven filling of the orbitals or slight distortion can give a site a gradient or an asymmetry that the structure's symmetry forbids. Where it makes a site's atoms differ, the largest is given. An NQR line leaves out the hyperfine field of that order, which would split it.", "The remaining notes are on the crystal's structure and ground state.", "r²SCAN can give a metal moments that are too large, or that the real one lacks, and can choose the wrong order."], "caution": "Some of these results are doubtful; see the notes after them.", "structure": {"cell": {"a": 10.088}, "sites": [["Ca", "24g", 0, 0.1841, 0.3066], ["Ni", "12e", 0.1108, 0, 0.5], ["In", "2a", 0, 0, 0]], "relaxed_in": "r²SCAN", "starting_structure": "a calculated one from the Alexandria database"}, "values": {"sites": {"Ca": {"Vzz_1e21_V_per_m2": 2.0, "asymmetry": 0.1, "Vzz_axis": "along ⟨100⟩", "isotope": "43Ca", "quadrupole_coupling_size_MHz": 1.98, "highest_NQR_line_MHz": 0.423}, "Ni": {"Vzz_1e21_V_per_m2": 1.9, "asymmetry": 0.26, "isotope": "61Ni", "quadrupole_coupling_size_MHz": 7.46, "highest_NQR_line_MHz": 3.77}, "In": {"Vzz_1e21_V_per_m2": 0.0}}}, "ground_state": {"method": "r²SCAN", "program": "our DFT code", "energy_above_hull_meV_per_atom": 78, "magnetic_order": "ferromagnetic"}, "notes_on_the_results": {"notes": ["Among the atoms of Ca, Vzz lies along 3 different directions.", "At Ni, a coarser mesh of k-points may change the gradient by up to a quarter, or by 0.04 × 10²¹ V/m² where it is small."]}, "run_times": {"this_property": ["Our DFT code, r²SCAN single point with electric field gradients, 2 runs (19 atoms, spin-polarised): 42 s (6×6×6 k-mesh) and 62 s (8×8×8 k-mesh) on 16 vCPUs (Intel Xeon)."]}}